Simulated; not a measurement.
{"formula": "Li3Tm2ScSe6", "space_group": "C2/m", "property": "band gap", "method": {"name": "HSE06, without phonons or spin–orbit coupling", "program": "our DFT code", "known_error": "In our tests on six semiconductors with 4f electrons in the core, HSE06's gap was narrower than the measured one, mostly an edge of absorption, by 0.35 eV on average and by up to 0.6."}, "notes": ["HSE06's band edges were sought on its k-mesh, at points where the ground state's bands lie at or near their edges, and where its own levels pointed to a narrower gap. So a place that symmetry doesn't fix is usually taken from those bands, and is only rough.", "Real 4f levels can lie within the gap, and absorb light below it.", "Coordinates of k are in the reciprocal axes of the conventional cell.", "The remaining notes are on the crystal's structure and ground state.", "Tm is calculated as trivalent, with its 4f electrons held in the core, so their moment and levels are left out. Its PAW file is pslibrary's, regenerated with an added f projector that was set by agreement with VASP.", "Tm's empty 4f level may really lie below the conduction band, and narrow the gap."], "structure": {"cell": {"a": 6.852, "b": 11.87, "c": 6.835, "beta": 109.5}, "sites": [["Li", "2a", 0, 0, 0], ["Li", "4g", 0, 0.3351, 0], ["Tm", "4h", 0, 0.1668, 0.5], ["Sc", "2d", 0, 0.5, 0.5], ["Se", "4i", 0.2568, 0, 0.745], ["Se", "8j", 0.2445, 0.3375, 0.7465]], "relaxed_in": "r²SCAN", "starting_structure": "a calculated one from the Alexandria database"}, "values": {"band_gap_eV": 2.33, "gap_type": "indirect", "valence_top_at": "near k = (0, 0.22, 0)", "conduction_bottom_at": "zone-boundary point k = (0, 1, 0)", "least_direct_gap_eV": 2.9, "least_direct_gap_at": "near k = (0, 0.76, 0)"}, "ground_state": {"method": "r²SCAN", "program": "our DFT code", "energy_above_hull_meV_per_atom": 3, "band_gap_eV": 1.85, "magnetic_order_without_4f_moments": "none"}, "run_times": {"this_property": ["Our DFT code, HSE06 single point with band energies (12 atoms, 36 k-points, bands at 5 k-points): 60 s on 16 vCPUs (AMD EPYC)."]}}